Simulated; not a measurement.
{"formula": "MgCuP", "space_group": "Pnma", "property": "point defect", "of": {"defect": "interstitial Cu"}, "method": {"name": "HSE06 supercell at one k-point, with the atoms held where r²SCAN left them after a search in PBEsol, and corrected for its size", "program": "VASP 6.6.1, with our DFT code for the band gap and the permittivities, and pydefect 0.10.1 for the correction", "known_error": "This sort of defect wasn't checked systematically, but donors' levels deeper than 0.1 eV were 0.3 eV from measured ones on average, and anion vacancies' 0.5 eV."}, "notes": ["Charges from +3 to −1 were calculated, in a supercell of 48 atoms whose images lie 9.6 Å apart. There, at one mean-value k-point, away from Γ, VASP relaxed nine defect structures with PBEsol, and then, with r²SCAN, the best at each charge that the defect held. A relaxation stops, often at its first step in the second functional, once it is predicted to gain under 4 meV more in the first or 8 meV in the second, and that gain is counted. One that runs out of steps may have up to 50 meV left. The size correction (after Kumagai and Oba) uses a static permittivity of 20 to 23 by axis.", "Where Cu has a partly filled d or f shell, its levels are less sure, since its structures and spins are r²SCAN's, and a hybrid too can misplace such a shell.", "Only its likeliest places were calculated, so a lower one may have been missed. Only the nearest neighbours are listed, so longer bonds may be left out.", "A shallow level's depth isn't the hybrid's own, since the model takes its mass and permittivity from the study in r²SCAN."], "caution": "Some of these results are doubtful; see the notes after them.", "structure": {"cell": {"a": 6.494, "b": 3.824, "c": 7.089}, "sites": [["Mg", "4c", 0.0311, 0.25, 0.1802], ["Cu", "4c", 0.1253, 0.25, 0.5615], ["P", "4c", 0.2537, 0.25, 0.8785]], "relaxed_in": "r²SCAN", "starting_structure": "a calculated one from the Materials Project"}, "values": {"host_band_gap_eV": 0.49, "stable_charges": [1, 0], "transition_levels": [{"charges": "+1/0", "above_valence_band_eV": 0.49, "below_conduction_band_eV": 0.0, "kind": "shallow donor"}]}, "ground_state": {"method": "r²SCAN", "program": "our DFT code", "energy_above_hull_meV_per_atom": 0, "magnetic_order": "none"}, "notes_on_the_results": {"notes": ["VASP then ran HSE06 on two of the defect's structures and on the perfect cell, with the atoms held. Those are the states that were stable in r²SCAN or might become so, and the hybrid hasn't tested any other charge. The valence-band top is the perfect cell's highest level, moved by r²SCAN's step from its k-point to the true top, and the gap of 0.5 eV is HSE06's by our DFT code.", "As the Fermi level rises through the gap, the defect's charge goes from +1 to 0. (+1/0) is shallow: no deeper state of its electron was found, and a hydrogen-like model with a calculated band mass of 0.34 free-electron masses binds it by under 0.01 eV. No negative state was found to be stable in the gap.", "Counting from the valence-band top, the study from r²SCAN's energies, in the same gap, has (+1/0) shallow, under 0.01 eV from the conduction-band bottom by a hydrogen-like model.", "At a charge of +1, it has 1 Cu at 2.26 Å, 4 P at 2.29 to 2.60 Å and 3 Mg at 2.38 to 2.41 Å.", "In HSE06 some of the charge is in a band at a charge of 0, so that state is left out.", "These further numbers aren't settled. A state at a charge of 0 isn't counted, since some of the charge is in a band. If it is counted, then by HSE06's own states, at +1 and 0, (+1/0) lies 0.23 eV inside the conduction band. The energy of so spread an electron depends on the cell. At its one k-point, the perfect crystal's lowest empty level lies 0.55 eV above the conduction-band bottom, and the electron gains up to 0.19 eV by exchange with itself.", "The remaining notes are on the crystal's structure and ground state.", "In r²SCAN, a gap as narrow as this crystal's is often half the real one, or less."]}, "run_times": {"this_property": ["Our DFT code, r²SCAN single point (12 atoms, 54 k-points): 8 s on 4 vCPUs (AMD EPYC).", "Our DFT code, HSE06 single point with band energies (12 atoms, 108 k-points, bands at 3 k-points): 89 s on 16 vCPUs (AMD EPYC).", "Our DFT code, r²SCAN single point with band energies (12 atoms, 108 k-points, bands at 4 k-points): 9 s on 4 vCPUs (AMD EPYC).", "Our DFT code, r²SCAN DFPT Γ-point phonons, permittivity and Born charges with their ground state (12 atoms, 128 k-points, 432-point k-mesh for the density and further k-points of its own for the field's response): 1.9 min on 16 vCPUs (AMD EPYC).", "pydefect, finite-size charge corrections, 10 runs: 2 to 3 s each on 4 vCPUs, summing to 27 s.", "Its runs, timed or not, include those on the perfect crystal, and the semilocal search for the defect's structures."]}}